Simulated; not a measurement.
{"formula": "Sr2CaP2", "space_group": "Ibam", "property": "point defect", "of": {"defect": "interstitial H"}, "method": {"name": "HSE06 supercell at one k-point, with the atoms held where r²SCAN+rVV10 left them after a search in PBEsol, and corrected for its size", "program": "VASP 6.6.1, with our DFT code for the band gap and the permittivities, and pydefect 0.10.1 for the correction", "known_error": "Hydrogen's levels were 0.09 eV from measured ones on average in eight semiconductors."}, "notes": ["Charges from +1 to −1 were calculated, in a supercell of 50 atoms whose images lie 11.9 Å apart. There, at one mean-value k-point, away from Γ, VASP relaxed nine defect structures with PBEsol, and then, with r²SCAN+rVV10, the best at each charge that the defect held. A relaxation stops, often at its first step in the second functional, once it is predicted to gain under 4 meV more in the first or 8 meV in the second, and that gain is counted. One that runs out of steps may have up to 50 meV left. The size correction (after Kumagai and Oba) uses a static permittivity of 11 to 43 by axis.", "Only its likeliest places were calculated, so a lower one may have been missed. Only the nearest neighbours are listed, so longer bonds may be left out.", "The remaining notes are on the crystal's structure and ground state.", "The gap in r²SCAN+rVV10 is typically 20 to 30% too narrow, by our tests."], "values": {"host_band_gap_eV": 1.96, "stable_charges": [1, -1], "transition_levels": [{"charges": "+1/-1", "above_valence_band_eV": 0.92, "below_conduction_band_eV": 1.04}]}, "structure": {"cell": {"a": 7.665, "b": 11.888, "c": 6.544}, "sites": [["Sr", "8j", 0.1401, 0.3535, 0], ["Ca", "4a", 0, 0, 0.25], ["P", "8j", 0.2471, 0.1105, 0]], "relaxed_in": "r²SCAN+rVV10", "starting_structure": "a calculated one from the Alexandria database"}, "ground_state": {"method": "r²SCAN+rVV10", "program": "our DFT code", "energy_above_hull_meV_per_atom": 49, "magnetic_order": "none"}, "notes_on_the_results": {"notes": ["VASP then ran HSE06 on four of the defect's structures and on the perfect cell, with the atoms held. Those are the states that were stable in r²SCAN or might become so, and the hybrid hasn't tested any other charge. The valence-band top is the perfect cell's highest level, moved by r²SCAN's step from its k-point to the true top, and the gap of 2.0 eV is HSE06's by our DFT code.", "As the Fermi level rises through the gap, the defect's charge goes from +1 to −1. (+1/−1) lies 0.92 eV above the valence-band top and 1.04 eV below the conduction-band bottom. It takes more than one electron at once (negative U), and there the charge 0 lies 0.58 eV higher.", "Counting from the valence-band top, the study from r²SCAN+rVV10's energies, in the same gap, has (+1/−1) at 0.86 eV.", "At a charge of +1, it has 1 P at 1.46 Å. At a charge of −1, it has 2 Ca at 2.24 Å and 2 Sr at 2.29 to 2.60 Å."]}, "run_times": {"this_property": ["Our DFT code, r²SCAN single point, 2 runs (10 atoms): 6 s (32 k-points) and 10 s (144 k-points) on 4 vCPUs (AMD EPYC).", "Our DFT code, r²SCAN single point with band energies, 3 runs (10 atoms): from 7 s (32 k-points, bands at 4 k-points) to 14 s (32 k-points, bands at 63 k-points) on 4 vCPUs, summing to 33 s.", "Our DFT code, HSE06 single point with band energies (10 atoms, 32 k-points, bands at 1 k-point): 48 s on 16 vCPUs (Intel Xeon).", "Our DFT code, r²SCAN DFPT Γ-point phonons, permittivity and Born charges with their ground state (10 atoms, 48 k-points, further k-points of its own for the field's response): 56 s on 16 vCPUs (AMD EPYC).", "Our DFT code, r²SCAN DFPT Γ-point phonons with their ground state (10 atoms, 240 k-points): 97 s on 16 vCPUs (Intel Xeon).", "pydefect, finite-size charge corrections, 17 runs: 2 to 3 s each on 4 vCPUs, summing to 39 s.", "Its runs, timed or not, include those on the perfect crystal, and the semilocal search for the defect's structures."]}}